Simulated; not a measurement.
{"title": "Selective deposition: H₂ [hydrogen] on what Ru(cymene)(chd) [(1,3-cyclohexadiene)(p-cymene)ruthenium] leaves on amorphous WO₃ with 4.1 OH per nm² (a model of tungsten's native oxide)", "notation": "A star marks what is bound to the surface. ·H marks a molecule or ligand that has taken up a hydrogen. cymene is p-cymene and chd is 1,3-cyclohexadiene. ·H₂ marks one that has taken up two. Where an atom is called the face's, it may be the fragment's.", "series": [{"series": "Selective deposition: H₂ [hydrogen] on what Ru(cymene)(chd) [(1,3-cyclohexadiene)(p-cymene)ruthenium] leaves on each surface", "what_changes": "the surface"}, {"series": "Selective deposition: H₂ [hydrogen] on what each precursor leaves on amorphous WO₃ with 4.1 OH per nm² (a model of tungsten's native oxide)", "what_changes": "the precursor"}, {"series": "Selective deposition: each co-reactant on what Ru(cymene)(chd) [(1,3-cyclohexadiene)(p-cymene)ruthenium] leaves on amorphous WO₃ with 4.1 OH per nm² (a model of tungsten's native oxide)", "what_changes": "the co-reactant"}], "method": {"slab": "The slab is a free film of fixed area, which a learned potential quenched from the melt, gave three split water molecules on top, and annealed. r²SCAN+rVV10 then relaxed it, and found no lower form in three anneals of 2 ps from 700 K. Its lower part is held, and its back is bare. It carries the product of the fastest first reaction that was found, O–H* + Ru(cymene)(chd) → O–Ru(chd)(cymene·H)*. For this record DFT relaxed all but the 41 held atoms of the slab's 144 (RuW₂₄C₁₆H₂₈O₇₅), in a periodic cell of 13.00 by 13.00 Å at 120° (1.46 nm²) that is 32.5 Å high.", "dft": "Plane-wave PAW DFT, with a cutoff of 540 eV (around which the plane waves fade out), the Γ point alone, Gaussian smearing of 0.01 eV and a dipole correction. Each gas is one molecule in a box, at the same cutoff. Structures were converged on r²SCAN+rVV10's own forces, to 0.03 eV/Å unless a doubt says otherwise, by our optimiser, in which a learned potential only chooses the next point. Each energy is then a single point with a search for lower electronic states, magnetic ones included. The values in HSE06-D3(BJ), optB88-vdW, rev-vdW-DF2 and ωB97M-V are such single points on r²SCAN+rVV10's structures, and not those methods' own minima or saddles. ωB97M-V was run only where r²SCAN+rVV10 gives the slab a gap of over 1.2 eV in all the states concerned.", "search_for_poses": "The bound state is the lowest unreacted one that the searches for reactions met, so only places near the reacting sites were tried.", "search_for_reactions": "The sorts of reaction were chosen by rule, from the molecule's groups and the face's sites. Each was searched with the potential PET-MAD (PET-MAD-S 1.6, learned from r²SCAN without spin), with D3(BJ) added, from many docked starts at a few sites of each kind, by climbing from half-made bonds and by driving them. A second search with a learned potential proposed further paths. DFT followed the likeliest paths of the likeliest sorts, going by their tops and by how firmly their products are held. A product is its own path's, where one was joined, and a lower one may lie at another site. A saddle has a negative curvature in DFT, and was followed down on both sides. No barrier was searched for between the gas, the bound state and a path's own start. A lower path, or another reaction altogether, may exist.", "warnings": "The optimiser's points go through the program's interface for dynamics, which can warn of a trajectory's energy whenever the search jumps to an unrelated structure. A real change of electronic state at a given structure shows against its single point, and is then listed as a doubt.", "states": "All of these are r²SCAN+rVV10's, unless a key names another method. An atom's number is its place in the cell, and a bonded neighbour is any atom within about 1.3 times the sum of the covalent radii, which at a saddle can be a mere contact. Energies count from the surface before the step, with any arriving gas far away. An imaginary wavenumber is from DFT's curvature along a direction that the optimiser's model gave, so its size is a lower limit. A slab's gap and edges are those of the whole thin slab at its k-points, surface states and underside included, so they aren't the material's own. Where a molecule has no bound empty level, its LUMO is a state of its box. The dipole is the whole cell's, and is positive where its positive end is on top. Lists of vibrations hold the other atoms still, and so can give a smaller imaginary one. Positions are those of the molecule and the atoms that hold it, with the vacuum along +z."}, "known_errors": ["This method's transition states missed our check against measurements: r²SCAN+rVV10 put 18 of 19, mostly of small molecules on silicon and metals, lower against the gas than experiments do, and was off by 0.38 eV on average (76% of their mean size, or 3.7 decades in a rate at 250 °C), and rev-vdW-DF2 by 0.30 eV (59%). A second check judged r²SCAN+rVV10's mean errors by pass marks that we fixed beforehand. Its measurements are mostly of small molecules, and its desorptions mostly of weakly bound ones, near 200 K. The 55 free-energy barriers to desorption from metals were 22% off, mostly too high, which passes, but is no better than guessing one value for all (rev-vdW-DF2 was 30% off, mostly too low, and misses). Without Au and Ag r²SCAN+rVV10's error is 32%, which would miss. The 31 on bare oxides and graphite were 18% off, which passes (rev-vdW-DF2 was 29% off, and misses). The 20 prefactors of desorption were 1.5 decades off, mostly too high, which only just passes, but is no better than guessing one value for all. The 16 free-energy barriers to a first reaction on metals were 26% off, mostly too low, which misses (rev-vdW-DF2 was 26% off, mostly too low, and misses). The 14 free-energy barriers to a layer's decomposition on metals were 51% off, mostly too high, which misses, and is no better than guessing one value for all (rev-vdW-DF2 was 50% off, and misses). The worst was four times too high, in a perfect layer that left its fragments no free site, and 3 more layers gave no value. The 10 chances that a precursor reacts at a collision were 4.2 decades off, too high in 8, which misses, and is no better than guessing one value for all (rev-vdW-DF2 was 4.0 decades off, too high in 8, and misses). About half of those references are our estimates from the dose that saturates a face, whereas the calculation is for its best site. The 12 chances that H₂ or CH₄ reacts at a collision with a metal were 1.6 decades off, too high in 12, which passes (rev-vdW-DF2 was 1.0 decades off, too high in 10, and passes). The 43 full layers' densities were 27% off, which misses. On metals the outcome was right for 42 of 43 molecules that react on heating, and 18 of 27 that leave whole, which misses. Another 5 of its slowest cases hadn't ended. No rate was checked for a precursor of Mo, Ru or Hf, on a native oxide, or for any precursor on a layer.", "In r²SCAN+rVV10, 39 bound states moved by 0.02 eV on average (1% of the binding), and by 0.2 eV at most. The tops of 34 fastest reactions moved by 0.11 eV (11% of the barrier): four were lower by 0.1 to 0.5 eV, and three were higher, the worst by 0.8 and 1.2 eV. Once a slower reaction's top fell by 0.5 eV, which made it the fastest. Both searches share their potentials and their rules for sites, so they can miss the same path.", "Outside the rates, energies are electronic ones, extrapolated to no smearing, with no zero-point, thermal or entropy terms and no spin–orbit coupling. They hold for this slab and coverage, and the slab's size wasn't varied for this case.", "The face is one ideal slab, without steps, defects or impurities other than any that its description names, and it carries one such molecule in each cell.", "These are calculated steps on ideal slabs, and no forecast of whether or where a film grows, even where the methods agree. A rule that we built on such steps called 22 of 50 published cases of selective deposition rightly (44%), where always saying “no selectivity” gets 25."], "doubts": ["This is one patch of 1.5 nm² of one glass, whose sites differ from each other and from other patches'. All of its W is W(VI), where a real native oxide has lower oxides and the metal beneath it, which can take or give electrons.", "The fragment is taken as given. By r²SCAN+rVV10 at 250 °C and 10 Pa it forms at 10^-8.0 s⁻¹ for each site, and falls back at 10^-3.5 s⁻¹. That first reaction has doubts of its own.", "Some of these results are doubtful; see the notes after them."], "binding": {"value": {"quantity": "adsorption energy, which is negative where it binds. With its sign turned it's the barrier to desorption, if none lies in the way of adsorption", "eV": {"r²SCAN+rVV10": -0.06, "HSE06-D3(BJ)": -0.09, "optB88-vdW": -0.1, "rev-vdW-DF2": -0.07, "ωB97M-V": -0.07}, "agreement": "The slab's 5 methods with dispersion agree on the sign, and span 0.04 eV, about a value near zero."}, "held_by": "no bond or hydrogen bond, going by distances", "shortest_distances_Å": {"its H to the face's O": 2.66}, "states": {"the surface alone": {"bonded_neighbours_Å": {"O97": "H98 0.96, W37 1.94", "H101": "O100 0.98"}, "bader_charges_e": {"O97": -1.16, "H101": 0.65}, "gap_eV": {"r²SCAN+rVV10": 1.64, "HSE06-D3(BJ)": 2.43}, "band_edges_from_the_vacuum_eV": {"r²SCAN+rVV10": {"highest_filled": -4.96, "lowest_empty": -3.32}, "HSE06-D3(BJ)": {"highest_filled": -5.51, "lowest_empty": -3.09}}, "dipole_e_Å": 2.03}, "the free molecule": {"bonded_neighbours_Å": {"H145": "H146 0.74"}, "bader_charges_e": {"H145": 0.0}, "homo_lumo_gap_eV": {"r²SCAN+rVV10": 10.91, "HSE06-D3(BJ)": 11.49}}, "the bound molecule": {"bonded_neighbours_Å": {"O97": "H98 0.96, W37 1.94", "H101": "O100 0.98", "H145": "H146 0.74"}, "bader_charges_e": {"O97": -1.16, "H101": 0.65, "H145": 0.03, "sum over the atoms from the gas": 0.0}, "gap_eV": {"r²SCAN+rVV10": 1.63, "HSE06-D3(BJ)": 2.42}, "dipole_e_Å": 2.01}}, "vibrations": {"method": "r²SCAN+rVV10, harmonic, with imaginary wavenumbers written as negative", "moving_atoms": "H2", "zero_point_energy_less_the_reactants_eV": 0.04, "wavenumbers_per_cm": [4391, 227, 184, 128, 83, 54]}, "positions_Å": "W37 6.80 1.93 14.33; O97 7.08 1.80 16.24; H98 7.67 1.10 16.56; O100 7.14 4.54 16.63; H101 7.28 3.57 16.63; H145 6.27 2.23 18.74; H146 6.24 2.21 19.48"}, "notes_on_the_binding": ["HSE06-D3(BJ)'s values are less sure, since the program warned of the surface alone and the bound molecule (dispersion reference change)."], "reactions": [{"sort": "transfer of its hydrogen to the fragment's cymene·H", "equation": "Ru(chd)(cymene·H)* + H₂ → RuH(chd)* + cymene·H₂, with further changes of bonds", "reacting_bonds": {"where_the_path's_search_began": "with its hydrogen going to a CH bonded to two C and one Ru", "bonds_to_form": ["H146–C112", "Ru106–H145"], "bonds_to_break": ["H145–H146"], "bonds_free_to_break_or_stay": ["Ru106–C112"]}, "outcome": "Two saddles were found on the path.", "doubts": ["Some of these results are doubtful; see the notes after them."], "values": [{"quantity": "barrier, from the bound molecule to the highest saddle", "eV": {"r²SCAN+rVV10": 1.08, "HSE06-D3(BJ)": 1.04, "optB88-vdW": 1.07, "rev-vdW-DF2": 1.06}, "agreement": "The slab's 4 methods with dispersion span 0.04 eV, or 4% of r²SCAN+rVV10's value."}, {"quantity": "energy of the highest saddle, from the reactants apart", "eV": {"r²SCAN+rVV10": 1.02, "HSE06-D3(BJ)": 0.96, "optB88-vdW": 0.97, "rev-vdW-DF2": 0.98}, "agreement": "The slab's 4 methods with dispersion agree on the sign, and span 0.06 eV, or 6% of r²SCAN+rVV10's value."}, {"quantity": "reaction energy with all the products on the surface, from the reactants apart", "eV": {"r²SCAN+rVV10": -0.38, "HSE06-D3(BJ)": -0.59, "optB88-vdW": -0.21, "rev-vdW-DF2": -0.26}, "agreement": "The slab's 4 methods with dispersion agree on the sign, and span 0.38 eV, or 100% of r²SCAN+rVV10's value."}, {"quantity": "reaction energy with the by-product in the gas, from the reactants apart", "eV": {"r²SCAN+rVV10": 1.24, "HSE06-D3(BJ)": 1.04, "optB88-vdW": 1.44, "rev-vdW-DF2": 1.22}, "agreement": "The slab's 4 methods with dispersion agree on the sign, and span 0.40 eV, or 32% of r²SCAN+rVV10's value."}, {"quantity": "desorption energy of the by-product, which includes the surface's relaxation afterwards, with no barrier searched for", "eV": {"r²SCAN+rVV10": 1.63, "HSE06-D3(BJ)": 1.63, "optB88-vdW": 1.65, "rev-vdW-DF2": 1.48}, "agreement": "The slab's 4 methods with dispersion agree on the sign, and span 0.17 eV, or 10% of r²SCAN+rVV10's value."}], "notes": ["Where two minima follow each other on the path, the saddle between them wasn't located. They can differ in conformation or in bonding.", "HSE06-D3(BJ)'s values are less sure, since the program warned of the surface before the step, the path's start, saddle 1, saddle 2, the path's end and the surface after the step (dispersion reference change)."], "states": [{"state": "the path's start", "is": "a minimum", "energy_eV": 0.0, "lengths_Å": {"H146–C112": 3.04, "Ru106–H145": 3.78, "H145–H146": 0.74, "Ru106–C112": 2.29}, "bonded_neighbours_Å": {"Ru106": "O55 2.12, 9 C at 2.13 to 2.41", "C112": "H125 1.08, C113 1.39, C111 1.50, Ru106 2.29", "H145": "H146 0.74", "H146": "H145 0.74"}, "bader_charges_e": {"Ru106": 0.89, "C112": -0.1, "H145": 0.02, "H146": -0.02, "sum over the atoms from the gas": 0.0}, "gap_eV": {"r²SCAN+rVV10": 1.6, "HSE06-D3(BJ)": 2.37}, "dipole_e_Å": 2.04}, {"state": "saddle 1", "is": "a saddle", "energy_eV": 1.02, "lengths_Å": {"H146–C112": 2.7, "Ru106–H145": 2.44, "H145–H146": 0.76, "Ru106–C112": 2.31}, "angles_deg": {"H145–H146–C112": 88, "Ru106–C112–H146": 52, "H146–H145–Ru106": 63, "C112–Ru106–H145": 71}, "imaginary_wavenumber_per_cm": 200, "bonded_neighbours_Å": {"Ru106": "8 C at 2.10 to 2.33", "C112": "H125 1.09, C113 1.39, C111 1.50, Ru106 2.31", "H145": "H146 0.76", "H146": "H145 0.76"}, "bader_charges_e": {"Ru106": 0.81, "C112": -0.1, "H145": 0.07, "H146": -0.04}, "gap_eV": {"r²SCAN+rVV10": 1.77, "HSE06-D3(BJ)": 2.64}, "dipole_e_Å": 2.31, "other_bonds_since_the_reactants": "O55–Ru106 parted"}, {"state": "intermediate 1", "is": "a minimum", "energy_eV": 0.24, "lengths_Å": {"H146–C112": 2.57, "Ru106–H145": 1.76, "H145–H146": 0.86, "Ru106–C112": 2.26}, "other_bonds_since_the_reactants": "Ru106–H146 formed, and O55–Ru106 parted"}, {"state": "intermediate 2", "is": "a minimum", "energy_eV": 0.04, "lengths_Å": {"H146–C112": 2.4, "Ru106–H145": 1.75, "H145–H146": 0.88, "Ru106–C112": 2.24}, "other_bonds_since_the_reactants": "Ru106–H146 formed, and O55–Ru106 parted"}, {"state": "saddle 2", "is": "a saddle", "energy_eV": 0.33, "lengths_Å": {"H146–C112": 2.12, "Ru106–H145": 1.65, "H145–H146": 1.34, "Ru106–C112": 2.26}, "angles_deg": {"H145–H146–C112": 125, "Ru106–C112–H146": 43, "H146–H145–Ru106": 64, "C112–Ru106–H145": 103}, "imaginary_wavenumber_per_cm": 829, "bonded_neighbours_Å": {"Ru106": "H146 1.61, H145 1.65, 9 C at 2.15 to 2.41", "C112": "H125 1.08, C113 1.41, C111 1.50, Ru106 2.26", "H145": "Ru106 1.65", "H146": "Ru106 1.61"}, "bader_charges_e": {"Ru106": 0.69, "C112": -0.08, "H145": 0.09, "H146": 0.03}, "gap_eV": {"r²SCAN+rVV10": 2.12, "HSE06-D3(BJ)": 2.99}, "dipole_e_Å": 2.31, "other_bonds_since_the_reactants": "O55–Ru106 parted"}, {"state": "the path's end", "is": "a minimum", "energy_eV": -0.38, "lengths_Å": {"H146–C112": 1.18, "Ru106–H145": 1.89, "H145–H146": 2.7, "Ru106–C112": 2.33}, "bonded_neighbours_Å": {"Ru106": "H145 1.89, H146 1.92, 9 C at 2.07 to 2.37", "C112": "H125 1.09, H146 1.18, C113 1.49, C111 1.51, Ru106 2.33", "H145": "C133 1.18, Ru106 1.89", "H146": "C112 1.18, Ru106 1.92"}, "bader_charges_e": {"Ru106": 0.75, "C112": -0.03, "H145": -0.02, "H146": 0.04}, "gap_eV": {"r²SCAN+rVV10": 1.95, "HSE06-D3(BJ)": 2.81}, "dipole_e_Å": 2.12, "other_bonds_since_the_reactants": "Ru106–H146 and C133–H145 formed, and O55–Ru106 parted"}, {"state": "the surface after the step", "is": "a minimum", "lengths_Å": {"Ru106–H145": 1.76}, "bonded_neighbours_Å": {"Ru106": "H145 1.76, O56 2.01, O100 2.09, C134 2.06, C136 2.08, C135 2.10, C133 2.27", "H145": "C133 1.22, Ru106 1.76"}, "bader_charges_e": {"Ru106": 0.88, "H145": -0.05}, "gap_eV": {"r²SCAN+rVV10": 0.48, "HSE06-D3(BJ)": 1.21}, "band_edges_from_the_vacuum_eV": {"r²SCAN+rVV10": {"highest_filled": -4.8, "lowest_empty": -4.32}, "HSE06-D3(BJ)": {"highest_filled": -5.44, "lowest_empty": -4.23}}, "dipole_e_Å": 1.21, "other_bonds_since_the_reactants": "O56–Ru106, O100–Ru106 and C133–H145 formed, and O55–Ru106 parted"}, {"state": "the leaving gas", "is": "a molecule of C₁₀H₁₆", "lengths_Å": {"H146–C112": 1.1}, "bonded_neighbours_Å": {"C112": "H125 1.09, H146 1.10, C113 1.51, C111 1.52", "H146": "C112 1.10"}, "bader_charges_e": {"C112": 0.06, "H146": -0.01}, "homo_lumo_gap_eV": {"r²SCAN+rVV10": 3.65, "HSE06-D3(BJ)": 4.43}}], "vibrations_at_its_top": {"method": "r²SCAN+rVV10, harmonic, with imaginary wavenumbers written as negative", "moving_atoms": "C10H17O2", "zero_point_energy_less_the_reactants_eV": 0.07, "wavenumbers_per_cm": [4148, 3167, 3146, 3141, 3115, 3105, 3101, 3091, 3083, 3082, 3070, 3062, 3020, 3011, 3008, 2936, 1595, 1541, 1503, 1498, 1491, 1485, 1475, 1475, 1459, 1448, 1403, 1400, 1398, 1377, 1355, 1324, 1313, 1296, 1229, 1205, 1196, 1144, 1132, 1105, 1065, 1054, 1039, 999, 971, 961, 949, 945, 939, 926, 909, 903, 887, 867, 788, 687, 613, 596, 587, 552, 498, 480, 457, 434, 424, 375, 326, 325, 316, 296, 279, 270, 265, 262, 257, 236, 226, 187, 181, 157, 149, 98, 82, 64, 51, 35, -189]}, "positions_Å": {"saddle 1": "H102 11.64 3.50 18.08; Ru106 10.45 1.06 19.90; C107 14.63 0.91 19.18; C108 13.86 2.16 18.80; C109 14.78 3.40 18.78; C110 12.65 2.44 19.63; C111 11.72 3.53 19.17; C112 10.36 3.36 19.78; C113 10.17 2.91 21.08; C114 8.93 3.20 21.86; C115 11.20 2.05 21.59; C116 12.42 1.84 20.85; H117 13.99 0.03 19.19; H118 15.10 1.01 20.17; H119 15.43 0.73 18.46; H120 13.49 2.03 17.78; H121 15.16 3.62 19.78; H122 15.63 3.21 18.12; H123 14.27 4.29 18.40; H124 12.14 4.52 19.41; H125 9.54 3.86 19.27; H126 8.68 2.39 22.55; H127 8.09 3.37 21.20; H128 9.07 4.11 22.46; H129 11.11 1.63 22.58; H130 13.12 1.10 21.23; H145 9.58 1.69 17.71; H146 9.07 1.56 18.25", "the surface after the step": "O56 9.78 3.89 16.55; O100 7.18 4.43 16.67; Ru106 8.79 5.10 17.81; C133 9.96 6.31 19.35; C134 8.65 6.84 18.92; C135 7.53 6.02 19.21; C136 7.89 4.70 19.64; H145 10.33 5.42 18.59"}, "notes_on_the_results": {"doubts": ["At its path's end the fragment's metal has lost its last bond to the face, which the equation doesn't show.", "By the path's end, C133–H145 formed too. The energies include that."]}}, {"sort": "displacement of the fragment's chd", "equation": "Ru(chd)(cymene·H)* + H₂ → Ru(cymene·H)(H₂)* + chd", "outcome": "DFT joined no sound path from the reactants to the product. A proposed top converged to a saddle, which wasn't followed down, and is given as an approximate top. The products were searched for apart.", "doubts": ["Some of these results are doubtful; see the notes after them."], "values": [{"quantity": "barrier, from the bound molecule to the approximate top", "eV": {"r²SCAN+rVV10": 1.19, "HSE06-D3(BJ)": 1.05, "optB88-vdW": 1.14, "rev-vdW-DF2": 1.21}, "agreement": "The slab's 4 methods with dispersion span 0.16 eV, or 13% of r²SCAN+rVV10's value."}, {"quantity": "energy of the approximate top, from the reactants apart", "eV": {"r²SCAN+rVV10": 1.13, "HSE06-D3(BJ)": 0.97, "optB88-vdW": 1.04, "rev-vdW-DF2": 1.14}, "agreement": "The slab's 4 methods with dispersion agree on the sign, and span 0.17 eV, or 15% of r²SCAN+rVV10's value."}, {"quantity": "reaction energy with the by-product in the gas, from the reactants apart", "eV": {"r²SCAN+rVV10": 0.85, "HSE06-D3(BJ)": 0.81, "optB88-vdW": 0.93, "rev-vdW-DF2": 0.82}, "agreement": "The slab's 4 methods with dispersion agree on the sign, and span 0.12 eV, or 14% of r²SCAN+rVV10's value."}], "notes": ["HSE06-D3(BJ)'s values are less sure, since the program warned of the surface before the step, the adsorbed complex, the surface after the step and the approximate top (dispersion reference change)."], "states": [{"state": "the approximate top", "lengths_Å": {"Ru106–H146": 1.76, "Ru106–C133": 3.7, "Ru106–C134": 3.45, "Ru106–C135": 3.92, "Ru106–C136": 4.29, "Ru106–H145": 1.76, "H145–H146": 0.85}, "bonded_neighbours_Å": {"Ru106": "H145 1.76, H146 1.76, O55 2.04, C112 2.10, C115 2.13, C113 2.14, C116 2.17, C110 2.25", "C133": "H141 1.09, C134 1.34, C132 1.50", "C134": "H142 1.08, C133 1.34, C135 1.46", "C135": "H143 1.09, C136 1.34, C134 1.46", "C136": "H144 1.08, C135 1.34, C131 1.50", "H145": "H146 0.85, Ru106 1.76", "H146": "H145 0.85, Ru106 1.76"}, "bader_charges_e": {"Ru106": 0.83, "C133": -0.03, "C134": -0.04, "C135": -0.04, "C136": -0.04, "H145": 0.0, "H146": -0.02}, "gap_eV": {"r²SCAN+rVV10": 1.02, "HSE06-D3(BJ)": 1.73}, "dipole_e_Å": 1.66}, {"state": "the surface after the step", "is": "a minimum", "lengths_Å": {"Ru106–H146": 1.78, "Ru106–H145": 1.83, "H145–H146": 0.83}, "bonded_neighbours_Å": {"Ru106": "H146 1.78, H145 1.83, O56 2.06, O55 2.11, C116 2.12, C112 2.14, C113 2.15, C115 2.15, C110 2.18", "H145": "H146 0.83, Ru106 1.83", "H146": "H145 0.83, Ru106 1.78"}, "bader_charges_e": {"Ru106": 0.96, "H145": -0.03, "H146": 0.01}, "gap_eV": {"r²SCAN+rVV10": 1.1, "HSE06-D3(BJ)": 1.94}, "band_edges_from_the_vacuum_eV": {"r²SCAN+rVV10": {"highest_filled": -5.24, "lowest_empty": -4.15}, "HSE06-D3(BJ)": {"highest_filled": -5.95, "lowest_empty": -4.01}}, "dipole_e_Å": 1.35, "other_bonds_since_the_reactants": "O56–Ru106 formed"}], "notes_on_the_results": {"doubts": ["Its saddle is DFT's version of a proposed path's top, and wasn't joined to the reactants and the product, so a higher one may lie on the way.", "Its top has no imaginary vibration among the atoms that were moved, so it's very flat, or needs more of the face to move."]}}], "other_sorts_that_were_searched": [{"sort": "scission of its H–H bond across the fragment's bond to the face", "equation": "Ru(chd)(cymene·H)* + H₂ → RuH(chd)(cymene·H)* + H*, with that H on an atom that held the fragment", "outcome": "The potential ranked it behind those above, so DFT didn't follow it."}], "rates": {"about": "Rates are by transition-state theory, from each named method's energies on r²SCAN+rVV10's structures, with a value for each temperature. The spread is the range of the methods' logarithms. rev-vdW-DF2 and optB88-vdW are close kin, so their agreement shows little. Gases are ideal, with their translation, rigid rotation, symmetry number and spin. Calculated vibrations are r²SCAN+rVV10's harmonic ones, of the whole molecule and of the surface's light atoms that it engages. A small imaginary one counts as real, and any under 50 cm⁻¹ is raised to that. Estimated vibrations come from a rule of ours, which turns a gas's rigid motions into soft vibrations and is fitted to calculated ones, so their prefactors are only typical ones. On 919 calculated states, most of them outside that fit, it misses the free energy's thermal part by 12% on average (about 13-fold in a rate at 280 °C), and by far more with bulky ligands, so it's shifted to match a like calculated state where there is one. Where H₂ meets a precursor's fragment, the estimate for a top or an added product is instead the median of the like calculated ones, which misses those by 7% on average. Every site is taken to cover 0.2 nm², to match the calculated one, to ignore its neighbours and to trap each molecule that strikes it while it's empty. Desorption follows from that by detailed balance. “At once” marks a constant over kT/h, about 10¹³ s⁻¹, where this theory fails and no spread is given. A reaction's rate is how fast an unreacted site is converted for good, if that were its only reaction. A product can fall back until its by-product leaves, or until a further step uses it up, which is assumed to take a second. Only the time that a site spends unreacted is counted, so a rate can exceed that step's. The rate includes the wait for a molecule, so it can't exceed the collisions, and methods that all reach that limit may still differ on the barrier. Tunnelling, other conformers and a weakly bound molecule's free gliding are left out, so the spread isn't the whole error. These are single steps on an ideal face, and not rates of growth.", "celsius": [150, 250, 350, 450], "log10_collisions_with_a_site_per_second": [5.3, 5.2, 5.2, 5.1], "the_whole_molecule": {"vibrations": "calculated", "entropy_of_adsorption_J_per_mol_K_at_250_C_and_1_bar": -58, "desorption": {"log10_prefactor_per_second_at_250_C": 12.0, "arrhenius_activation_energy_eV_at_250_C": {"optB88-vdW": 0.01}, "log10_rate_constant_per_second": {"r²SCAN+rVV10": [12.4, 12.4, 12.3, 12.2], "rev-vdW-DF2": [12.2, 12.2, 12.2, 12.1], "optB88-vdW": [11.9, 12.0, 12.0, 11.9], "HSE06-D3(BJ)": [12.1, 12.1, 12.1, 12.0], "ωB97M-V": [12.3, 12.3, 12.2, 12.2], "spread": [0.5, 0.4, 0.3, 0.3]}}, "log10_share_of_sites_taken_if_it_did_not_react": {"r²SCAN+rVV10": [-7.2, -7.2, -7.1, -7.1], "rev-vdW-DF2": [-7.0, -7.0, -7.0, -7.0], "optB88-vdW": [-6.7, -6.8, -6.8, -6.8], "HSE06-D3(BJ)": [-6.8, -6.9, -6.9, -6.9], "ωB97M-V": [-7.0, -7.0, -7.0, -7.0], "spread": [0.5, 0.4, 0.3, 0.3]}}, "reactions": [{"equation": "Ru(chd)(cymene·H)* + H₂ → RuH(chd)* + cymene·H₂, with further changes of bonds", "vibrations": "calculated", "over_its_transition_state_from_the_bound_molecule": {"log10_prefactor_per_second_at_250_C": 11.2, "arrhenius_activation_energy_eV_at_250_C": {"r²SCAN+rVV10": 1.08, "rev-vdW-DF2": 1.06, "optB88-vdW": 1.07, "HSE06-D3(BJ)": 1.04}, "log10_rate_constant_per_second": {"r²SCAN+rVV10": [-1.6, 0.9, 2.5, 3.7], "rev-vdW-DF2": [-1.3, 1.1, 2.7, 3.9], "optB88-vdW": [-1.5, 0.9, 2.6, 3.8], "HSE06-D3(BJ)": [-1.2, 1.2, 2.8, 4.0], "spread": [0.4, 0.3, 0.3, 0.3]}}, "log10_reverse_rate_constant_per_second": {"r²SCAN+rVV10": [-0.3, 2.7, 4.7, 6.2], "rev-vdW-DF2": [1.6, 4.2, 6.0, 7.3], "optB88-vdW": [2.4, 4.8, 6.5, 7.8], "HSE06-D3(BJ)": [-1.9, 1.4, 3.6, 5.3], "spread": [4.3, 3.4, 2.9, 2.5]}, "desorption_of_its_by_product": {"log10_prefactor_per_second_at_250_C": 19.6, "arrhenius_activation_energy_eV_at_250_C": {"r²SCAN+rVV10": 1.53, "rev-vdW-DF2": 1.38, "optB88-vdW": 1.55, "HSE06-D3(BJ)": 1.54}, "log10_rate_constant_per_second": {"r²SCAN+rVV10": [1.4, 4.9, 7.2, 8.9], "rev-vdW-DF2": [3.1, 6.3, 8.4, 9.9], "optB88-vdW": [1.1, 4.6, 7.0, 8.7], "HSE06-D3(BJ)": [1.3, 4.8, 7.2, 8.9], "spread": [2.0, 1.7, 1.4, 1.2]}}, "log10_chance_that_a_colliding_molecule_reacts_before_it_leaves": {"r²SCAN+rVV10": [-14.0, -11.5, -9.8, -8.5], "rev-vdW-DF2": [-13.6, -11.2, -9.5, -8.3], "optB88-vdW": [-14.8, -11.5, -9.5, -8.2], "HSE06-D3(BJ)": [-13.2, -10.9, -9.3, -8.1], "spread": [1.6, 0.6, 0.5, 0.4]}, "log10_rate_per_site_per_second_if_it_were_the_only_reaction": {"r²SCAN+rVV10": [-8.8, -6.3, -4.6, -3.4], "rev-vdW-DF2": [-8.3, -5.9, -4.3, -3.1], "optB88-vdW": [-9.5, -6.3, -4.3, -3.1], "HSE06-D3(BJ)": [-8.0, -5.7, -4.1, -2.9], "spread": [1.5, 0.6, 0.5, 0.5]}}, {"equation": "Ru(chd)(cymene·H)* + H₂ → Ru(cymene·H)(H₂)* + chd", "note": "An approximate top stands in for its transition state, so its rate is rough.", "vibrations": "calculated and estimated", "over_its_transition_state_from_the_bound_molecule": {"log10_prefactor_per_second_at_250_C": 10.4, "log10_rate_constant_per_second": {"r²SCAN+rVV10": [-3.3, -0.7, 1.1, 2.4], "rev-vdW-DF2": [-3.6, -0.9, 0.9, 2.2], "optB88-vdW": [-2.8, -0.2, 1.5, 2.7], "HSE06-D3(BJ)": [-1.8, 0.6, 2.2, 3.3], "spread": [1.8, 1.5, 1.3, 1.1]}}, "log10_rate_per_site_per_second_if_it_were_the_only_reaction": {"r²SCAN+rVV10": [-10.5, -7.9, -6.1, -4.7], "rev-vdW-DF2": [-10.6, -8.0, -6.1, -4.8], "optB88-vdW": [-9.4, -7.0, -5.3, -4.1], "HSE06-D3(BJ)": [-8.6, -6.3, -4.7, -3.6], "spread": [2.0, 1.7, 1.4, 1.2]}}]}, "notes_on_the_results": {"doubts": ["D3's coefficients for W switch near these structures, by a step of about 0.11 eV for each such atom, so HSE06-D3(BJ)'s values are less sure."]}, "run_times": ["r²SCAN+rVV10 relaxation, with the learned potential PET-MAD choosing the steps, 13 runs (120 to 146 atoms): 110 to 1,077 s each on 16 vCPUs (AMD EPYC, Intel Xeon).", "r²SCAN+rVV10 single point, with a search for lower electronic states, 21 runs (120 to 146 atoms): 184 to 1,388 s each on 16 vCPUs (AMD EPYC, Intel Xeon).", "r²SCAN+rVV10 relaxation of a molecule in the DFT code, with the learned potential PET-MAD choosing the steps, 3 runs (2 to 26 atoms): 13 to 103 s each on 8 vCPUs (AMD EPYC, Intel Xeon).", "r²SCAN+rVV10 single point of a molecule in the DFT code, with a search for lower electronic states, 3 runs (2 to 26 atoms): 18 to 165 s each on 8 vCPUs (AMD EPYC, Intel Xeon).", "search for the step's paths with the learned potential PET-MAD and D3(BJ), 3 runs (146 atoms): 5,292 to 13,931 s each on 16 vCPUs (AMD EPYC, Intel Xeon).", "first guesses at the step's saddles with the learned potential PET-MAD and D3(BJ), 3 runs (146 atoms): 493 to 646 s each on 16 vCPUs (AMD EPYC, Intel Xeon).", "searches for saddles and their ends with a learned potential, and not DFT, 9 runs (146 atoms): 10 to 434 s each on one shared H100.", "turning groups about their bonds, with no energies, 3 runs: 3 s each on 4 vCPUs (AMD EPYC).", "checks of the proposed structures with the learned potential PET-MAD and D3(BJ), 3 runs (146 atoms): 655 to 1,278 s each on 8 vCPUs (AMD EPYC).", "r²SCAN+rVV10 search for saddles and their ends in the DFT code, with the learned potential PET-MAD choosing the steps, 2 runs (146 atoms): 2,939 to 12,392 s each on 32 vCPUs (Intel Xeon).", "search for the lowest product with the learned potential PET-MAD and D3(BJ) (146 atoms): 640 s on 16 vCPUs (Intel Xeon).", "r²SCAN+rVV10 search near a path's top in the DFT code, with the learned potential PET-MAD choosing the steps (146 atoms): 1,385 s on 16 vCPUs (Intel Xeon).", "rev-vdW-DF2 single point, with a search for lower electronic states, 5 runs (132 to 146 atoms): 65 to 180 s each on 16 vCPUs (AMD EPYC, Intel Xeon).", "optB88-vdW single point, with a search for lower electronic states, 5 runs (132 to 146 atoms): 55 to 218 s each on 16 vCPUs (AMD EPYC, Intel Xeon).", "HSE06-D3(BJ) single point, with a search for lower electronic states, 5 runs (132 to 146 atoms): 379 to 1,401 s each on 16 vCPUs (AMD EPYC, Intel Xeon).", "ωB97M-V single point, with a search for lower electronic states, 3 runs (144 to 146 atoms): 1,726 to 6,430 s each on 16 vCPUs (AMD EPYC, Intel Xeon).", "anneals by molecular dynamics, and relaxations with a learned potential, and not DFT, 2 runs (120 to 132 atoms): 38 to 61 s each on one shared H100.", "rev-vdW-DF2 single point of a molecule in the DFT code, with a search for lower electronic states, 3 runs (2 to 26 atoms): 10 to 45 s each on 8 vCPUs (AMD EPYC, Intel Xeon).", "optB88-vdW single point of a molecule in the DFT code, with a search for lower electronic states, 3 runs (2 to 26 atoms): 10 to 43 s each on 8 vCPUs (AMD EPYC, Intel Xeon).", "HSE06-D3(BJ) single point of a molecule in the DFT code, with a search for lower electronic states, 2 runs (2 to 14 atoms): 9 to 25 s each on 8 vCPUs (AMD EPYC).", "r²SCAN+rVV10 search for saddles and their ends in the DFT code, with the learned potential PET-MAD choosing the steps, 2 runs (146 atoms): 1,601 to 6,293 s each on 16 vCPUs (AMD EPYC, Intel Xeon).", "HSE06-D3(BJ) single point of a molecule in the DFT code, with a search for lower electronic states (26 atoms): 53 s on 16 vCPUs (Intel Xeon).", "rev-vdW-DF2 single points on 5 structures in the DFT code, with a search for lower electronic states (146 atoms): 413 s on 16 vCPUs (AMD EPYC).", "optB88-vdW single points on 5 structures in the DFT code, with a search for lower electronic states (146 atoms): 416 s on 16 vCPUs (AMD EPYC).", "HSE06-D3(BJ) single points on 5 structures in the DFT code, with a search for lower electronic states (146 atoms): 6,775 s on 16 vCPUs (Intel Xeon).", "r²SCAN+rVV10 force constants by finite differences in the DFT code, 18 runs (120 to 146 atoms): 176 to 2,538 s each on 16 vCPUs (AMD EPYC, Intel Xeon).", "r²SCAN+rVV10 force constants by finite differences in the DFT code, 3 runs (2 to 26 atoms): 25 to 2,299 s each on 8 vCPUs (AMD EPYC, Intel Xeon).", "ωB97M-V single point of a molecule in the DFT code, with a search for lower electronic states (2 atoms): 25 s on 8 vCPUs (AMD EPYC)."]}